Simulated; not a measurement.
{"formula": "TlBa2NbO6", "space_group": "I4/m", "property": "effective masses", "method": {"name": "r²SCAN without spin–orbit coupling or phonons, as the bare bands' conductivity masses, averaged over each edge's carriers at 300 K", "program": "The DFT code and BoltzTraP2 26.3.1", "known_error": "In our tests against HSE06 with spin–orbit coupling, r²SCAN's mean masses were 8% off for the electrons of 12 semiconductors and 13% off for the holes of nine, which were mostly too light."}, "notes": ["A carrier's mass is the harmonic mean over directions.", "The distance to the next band is the least at one k-point, among the states within 0.1 eV of the edge.", "Spin–orbit coupling on its heavy atoms can change the masses markedly.", "Coordinates of k are in the reciprocal axes of the conventional cell.", "The remaining notes are on the crystal's structure and ground state.", "The gap in r²SCAN is typically 20 to 30% too narrow, by our tests."], "values": {"electron_mass_mₑ": 0.35, "electron_masses_by_direction_mₑ": {"in the ab plane": 0.34, "along c": 0.36}, "electron_density_of_states_mass_mₑ": 0.54, "effective_density_of_conduction_states_at_300_K_per_cm3": 9.9e+18, "conduction_bottom_at": "zone-boundary point k = (0.5, 0.5, 0)", "distance_to_the_next_conduction_band_eV": 1.45, "hole_mass_mₑ": 0.92, "hole_masses_by_direction_mₑ": {"in the ab plane": 0.97, "along c": 0.84}, "hole_density_of_states_mass_mₑ": 8.9, "effective_density_of_valence_states_at_300_K_per_cm3": 6.7e+20, "valence_top_at": "zone-boundary point k = (0.5, 0, 0.5)", "distance_to_the_next_valence_band_eV": 0.0}, "structure": {"cell": {"a": 5.939, "c": 8.48}, "sites": [["Tl", "2a", 0, 0, 0], ["Ba", "4d", 0, 0.5, 0.25], ["Nb", "2b", 0, 0, 0.5], ["O", "4e", 0, 0, 0.2655], ["O", "8h", 0.2343, 0.2963, 0]], "relaxed_in": "r²SCAN", "starting_structure": "a calculated one from the Alexandria database"}, "ground_state": {"method": "r²SCAN", "program": "dft", "energy_above_hull_meV_per_atom": 0, "magnetic_order": "none"}, "run_times": {"this_property": ["r²SCAN single point with band energies, 2 runs (10 atoms, 4×4×4 k-mesh): 12 s (bands at 1 k-point) and 15 s (bands at 52 k-points) on 4 vCPUs (Intel Xeon).", "r²SCAN single point with band energies, 5 runs (10 atoms, 4×4×4 k-mesh): from 4 s (bands at 262 k-points) to 21 s (bands at 320 k-points) on 16 vCPUs, summing to 44 s.", "BoltzTraP2, band interpolation and Boltzmann transport (10 atoms, 6 bands, 821 irreducible k-points): 38 s on 4 vCPUs (AMD EPYC).", "Together these used 16 vCPU-minutes."]}}